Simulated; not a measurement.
{"material": "amorphous Ge₆₈Ti₃₂ oxide", "nominal_atomic_percent": {"Ge": 22.67, "O": 66.67, "Ti": 10.67}, "how_its_cells_were_made": "The learned potential PET-MAD-S 1.6 cooled 6 melts of about 102 atoms (starting temperature 3300 to 4000 K) at 73 to 89 K/ps, with its pressure corrected to DFT's, to 45% of their starting temperature, and then to 300 K in a few ps. VASP, in r²SCAN+rVV10 without spin, then relaxed each glass's atoms and volume at 0 K. Springs kept the hot anions from pairing. So fast a quench leaves more disorder than a real glass has, and the composition may really crystallise or unmix.", "cell": "Number 5 of 6. One cell's values scatter about the glass's.", "atoms_in_the_cell": {"Ge": 23, "O": 68, "Ti": 11}, "structure": {"method": "A learned potential's quench, last relaxed in r²SCAN+rVV10 by our DFT code.", "cubic_cell_side_angstrom": 11.419, "positions_angstrom": {"Ge": [[6.04, 1.91, 5.34], [11.27, 6.22, 5.91], [10.6, 5.92, 8.97], [2.76, 6.05, 11.38], [5.23, 3.01, 2.54], [4.1, 5.97, 3.6], [4.66, 2.09, 9.3], [4.38, 8.93, 2.8], [8.63, 7.54, 4.65], [5.48, 4.23, 7.28], [5.68, 8.12, 5.35], [0.09, 3.16, 1.32], [11.14, 0.32, 6.5], [6.58, 10.34, 1.1], [10.39, 9.86, 0.48], [2.96, 3.03, 0.43], [8.88, 1.53, 4.4], [8.98, 10.18, 3.1], [9.42, 0.13, 9.17], [9.51, 3.06, 10.14], [7.92, 5.11, 8.41], [6.31, 11.07, 9.61], [8.34, 7.37, 1.48]], "O": [[11.08, 7.14, 10.13], [7.73, 2.36, 5.44], [10.14, 10.95, 7.68], [8.21, 11.32, 4.13], [9.16, 5.88, 0.89], [2.94, 4.69, 1.03], [9.07, 6.45, 8.35], [5.84, 0.41, 6.19], [2.37, 2.79, 4.97], [5.45, 0.98, 10.37], [7.26, 0.49, 1.34], [2.14, 5.59, 9.78], [2.96, 8.69, 9.93], [5.56, 7.85, 8.99], [4.78, 6.63, 5.1], [2.47, 5.44, 3.8], [8.99, 2.27, 2.85], [4.41, 6.49, 11.12], [5.53, 1.73, 3.69], [6.97, 7.49, 0.45], [10.57, 4.69, 10.27], [5.09, 4.59, 3.26], [4.85, 9.11, 6.5], [7.71, 0.17, 8.74], [0.18, 4.68, 5.22], [3.16, 0.43, 5.66], [1.5, 7.2, 0.39], [1.33, 2.43, 0.31], [0.54, 8.83, 8.53], [0.32, 5.81, 7.64], [8.97, 3.73, 8.54], [0.27, 4.93, 1.27], [9.59, 6.42, 5.55], [0.91, 1.42, 7.15], [7.97, 2.53, 10.8], [6.68, 9.9, 10.83], [5.88, 3.08, 8.55], [4.97, 3.2, 5.96], [0.78, 7.64, 5.67], [6.97, 5.06, 6.95], [7.35, 7.88, 5.78], [10.01, 2.74, 0.55], [3.57, 3.07, 10.22], [9.45, 10.45, 10.56], [0.67, 10.38, 5.82], [8.04, 6.86, 3.14], [2.74, 7.42, 7.56], [7.82, 9.35, 1.99], [9.97, 8.17, 0.99], [4.93, 9.97, 1.5], [10.29, 1.6, 9.49], [2.34, 3.81, 7.45], [1.33, 0.38, 3.32], [2.99, 9.47, 3.64], [3.79, 1.33, 7.95], [3.92, 2.26, 1.65], [5.02, 10.43, 8.62], [2.79, 9.96, 7.48], [10.17, 10.79, 1.95], [10.37, 1.28, 5.27], [4.15, 7.23, 2.37], [4.37, 5.4, 7.91], [6.91, 5.43, 9.8], [5.77, 9.02, 3.86], [6.63, 3.25, 1.54], [0.45, 2.94, 2.97], [9.61, 8.91, 4.13], [0.61, 9.8, 11.33]], "Ti": [[4.33, 11.06, 6.87], [6.01, 6.86, 10.44], [2.02, 10.86, 4.43], [2.56, 5.51, 8.04], [1.4, 8.83, 7.01], [4.03, 8.63, 8.4], [8.02, 2.17, 1.2], [2.47, 2.15, 6.67], [10.84, 6.21, 0.4], [1.22, 8.47, 10.28], [1.4, 3.98, 4.11]]}}, "density": {"method": "The volume that VASP's r²SCAN+rVV10 gave after the learned potential's quench.", "known_error": "It was 4% from the measured density (root mean square) in 45 oxide glasses and dense films.", "g_per_cm3": 3.66}, "thermal_conductivity": {"method": "Calculated by the harmonic theory of Allen and Feldman, in r²SCAN+rVV10 without spin, by our plane-wave PAW DFT code. That relaxed the cell's atoms again at its volume, to 0.003 eV/Å, and found its force constants by perturbation theory, at 500 eV and Γ. They were interpolated to 4×4×4 wavevectors, with the long-ranged forces of the Born charges. A mode's diffusivity sums its couplings to the others by the heat flux, and we gave that sum's delta function a Gaussian's standard deviation of 1.1 meV, which is four spacings of the lower half of the modes. The modes have Bose–Einstein statistics, and the structure is frozen at every temperature. Anharmonicity, the long free paths of sound waves, any electrons' heat and a film's interfaces are left out.", "known_error": "It usually reads low, and it failed its check on films. For about 55 bulk oxide glasses at room temperature, it gave a median 0.8 of the measured value, and 0.65 to 1.1 for eight in ten. About a quarter of those were measured as diffusivities, which we multiplied by our own heat capacities. For 19 oxide and nitride films the median was 0.8 too, but that range was 0.5 to 1.6, and it predicted the changes between one laboratory's films no better than assuming none. In–Zn and In–Ga–Zn oxides read 0.45 to 0.75, and no oxide of Hf or Zr could be checked. Other temperatures are nearly unchecked, and the cold values can be much lower still, as Si₃N₄'s was at 100 K.", "at_300_k_w_per_m_k": 0.671, "along_x_y_and_z_at_300_k_w_per_m_k": [0.726, 0.652, 0.635], "by_temperature_w_per_m_k": {"100 K": 0.398, "150 K": 0.511, "200 K": 0.583, "250 K": 0.634, "300 K": 0.671, "400 K": 0.72, "500 K": 0.75, "600 K": 0.768}}, "dielectric_response": {"method": "Perturbation theory in r²SCAN+rVV10 by our DFT code, on a shifted 2×2×2 mesh, with the ions' part from the harmonic modes at Γ. One soft mode can dominate that part in a cell.", "known_error": "These weren't themselves checked against measurements. In 356 oxide cells both constants were a median 2% above those of a method in VASP, whose static constant erred by about 25% against measured oxides. That one was 1.6 to 1.8 times too high for five of nine films with much La or Zr, and only 0.4 to 0.6 of the four highest measured constants, those of Nb₂O₅, SrTa₂O₆, LaLuO₃ and a bismuth borate.", "electronic_dielectric_constant": 3.21, "static_dielectric_constant": 8.31, "mean_born_charges_e": {"Ge": 3.54, "O": -1.9, "Ti": 4.34}}, "run_times": ["r²SCAN+rVV10 relaxation, perturbation theory with a field and Allen–Feldman sums in our DFT code (102 atoms): 757 s on 16 vCPUs (AMD EPYC)."]}